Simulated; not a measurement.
{"formula": "Y6Co2Au", "space_group": "Immm", "property": "orbital make-up of the electronic states", "method": {"name": "r²SCAN, with Löwdin's projections of the states", "program": "our DFT code", "known_error": "In our tests on 61 crystals, our DFT code and VASP agreed within 0.05 eV on a centre and 1 point on a share nine times in ten, but another choice of orbitals often changes a share by 10 to 60% of itself, and typically moves a centre by 0.1 eV, or by 0.3 for an early metal's d and 0.7 for a metal's p."}, "notes": ["Our DFT code projects the states on free atoms' orbitals, made orthogonal by Löwdin's method, and our own script averages over energy, so counts and shares are approximate.", "A shell's centre is the mean energy of the middle 80% of its filled states, over all its element's atoms, and its marks are the means around their 10% and 90% points. Its count includes its share of the bonds, so a formally empty shell has one too.", "Energies are from the Fermi level, and states are counted down to −12 eV, or −17 for Y 4d. A shell may have gaps between its marks, so its centre is a mean and needn't be a level. Weight in a distant band can pull a mark far out, and the centre too.", "Densities of states are of both spins, and are converged to about 5%, except beside narrow peaks and in dips. Those at the Fermi level are averaged over about 0.1 eV, so beside a steep edge they take in its tail.", "The rest of the states lies in shells that aren't named, such as most elements' outer s, or in no orbital, as between the atoms. Most metals' empty p shells aren't projected on, so their neighbours' counts and shares take in part of that weight.", "The d shell of Y is wide enough to take in part of the neighbours' states, so its weight in the filled states and at the Fermi level can be too high.", "These states are calculated without spin–orbit coupling, which would split Au 5d.", "The remaining notes are on the crystal's structure and ground state.", "r²SCAN puts the magnetic metals Cr, Fe and Co too low in energy beside many of their compounds, so one that has been made can seem unstable, most of all where that element is among its competing phases.", "r²SCAN can give a metal moments that are too large, or that the real one lacks, and can choose the wrong order."], "structure": {"cell": {"a": 9.332, "b": 9.605, "c": 9.871}, "sites": [["Y", "8l", 0, 0.309, 0.2441], ["Y", "8m", 0.1858, 0, 0.1699], ["Y", "8n", 0.2777, 0.3216, 0], ["Co", "4g", 0, 0.1642, 0], ["Co", "4i", 0, 0, 0.3902], ["Au", "2b", 0, 0.5, 0.5], ["Au", "2d", 0.5, 0, 0.5]], "relaxed_in": "r²SCAN", "starting_structure": "a guess, made by putting other elements into a known structure and scaling its cell"}, "values": {"filled_shells": {"Y 4d": {"electrons_per_atom": 2.1, "centre_eV": -1.44, "lower_mark_eV": -3.7, "upper_mark_eV": -0.2}, "Co 3d": {"electrons_per_atom": 7.9, "centre_eV": -1.78, "lower_mark_eV": -2.8, "upper_mark_eV": -0.7}, "Au 5d": {"electrons_per_atom": 9.5, "centre_eV": -4.87, "lower_mark_eV": -5.2, "upper_mark_eV": -4.4}}, "states_at_the_fermi_level_per_eV_per_atom": 0.89, "mean_states_per_eV_per_atom_in_ranges_from_the_fermi_level": {"−1.5 to 0 eV": 1.03, "−0.3 to 0 eV": 0.88, "0 to 0.3 eV": 0.86, "0 to 1.5 eV": 1.05}, "shares_at_the_fermi_level_percent": {"Y 4d": 66, "Co 3d": 14, "Au 5d": 1, "the rest": 19}, "states_at_the_fermi_level_per_eV_per_atom_of_its_element": {"Y 4d": 0.88, "Co 3d": 0.58, "Au 5d": 0.1}}, "ground_state": {"method": "r²SCAN", "program": "our DFT code", "energy_above_hull_meV_per_atom": 42, "magnetic_order": "antiferromagnetic"}, "notes_on_the_results": {"notes": ["Within 1.5 eV of the Fermi level the density of states, per eV and atom and averaged over about 0.1 eV, is highest (1.61) at the upper end of that range. Within 1.5 eV of the Fermi level it is lowest (0.73) at +0.40 eV."]}, "run_times": {"this_property": ["Our DFT code, r²SCAN single point with density of states (36 atoms, 4×4×4 k-mesh, 7×7×7 k-mesh for the density of states, spin-polarised): 13 min on 16 vCPUs (Intel Xeon)."]}}